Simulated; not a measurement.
{"formula": "Y3O4Br", "space_group": "Cmcm", "property": "point defect", "of": {"defect": "Zr on Y's site", "site": ["Y", "4c", 0, 0.3819, 0.25]}, "method": {"name": "HSE06 supercell at one k-point, with the atoms held where r²SCAN left them after a search in PBEsol, and corrected for its size", "program": "VASP 6.6.1, with our DFT code for the band gap and the permittivities, and pydefect 0.10.1 for the correction"}, "notes": ["Charges from +1 to −1 were calculated, in a supercell of 80 atoms whose images lie 11.6 Å apart. There, at one mean-value k-point, away from Γ, VASP relaxed twelve defect structures with PBEsol, and then, with r²SCAN, the best at each charge that the defect held. A relaxation stops, often at its first step in the second functional, once it is predicted to gain under 4 meV more in the first or 8 meV in the second, and that gain is counted. One that runs out of steps may have up to 50 meV left. The size correction (after Kumagai and Oba) uses a static permittivity of 9.4 to 15.0 by axis. Of two sites it is on the one that is lowest at a charge of +1, by 0.16 eV in PBEsol. Its other charges were started only there, and on another site its levels may differ.", "Where Zr has a partly filled d or f shell, its levels are less sure, since its structures and spins come from semilocal functionals, and a hybrid too can misplace such a shell.", "Only the nearest neighbours are listed, so longer bonds may be left out.", "The remaining notes are on the crystal's structure and ground state.", "The gap in r²SCAN is typically 20 to 30% too narrow, by our tests."], "caution": "Some of these results are doubtful; see the notes after them.", "values": {"host_band_gap_eV": 5.77, "stable_charges": [1, 0], "further_charges_may_be_stable": true, "transition_levels": [{"charges": "+1/0", "above_valence_band_eV": null, "below_conduction_band_eV": null}]}, "structure": {"cell": {"a": 4.064, "b": 11.721, "c": 11.616}, "sites": [["Y", "4c", 0, 0.3819, 0.25], ["Y", "8f", 0, 0.3141, 0.603], ["O", "4c", 0, 0.5666, 0.25], ["O", "4c", 0, 0.809, 0.25], ["O", "8f", 0, 0.27, 0.0896], ["Br", "4a", 0, 0, 0]], "relaxed_in": "r²SCAN", "starting_structure": "a calculated one from the Materials Project"}, "ground_state": {"method": "r²SCAN", "program": "our DFT code", "energy_above_hull_meV_per_atom": 0, "magnetic_order": "none"}, "notes_on_the_results": {"notes": ["VASP then ran HSE06 on two of the defect's structures and on the perfect cell, with the atoms held. Those are the states that were stable in r²SCAN or might become so, with any other spin that lay lowest in PBEsol but that neither of the two could hold, and the hybrid hasn't tested any other charge. The valence-band top is the perfect cell's highest level, moved by r²SCAN's step from its k-point to the true top, and the gap of 5.8 eV is HSE06's by our DFT code.", "As the Fermi level rises through the gap, the defect's charge goes from +1 to 0. (+1/0) isn't settled: at a charge of 0, the study in r²SCAN, with self-interaction taken out, traps its electron, and the hybrid binds it less than that study does, and by under 0.6 eV if at all, on a structure from that study. It isn't known whether the defect can turn negative.", "Counting from the valence-band top, the study from r²SCAN's energies, in the same gap, has (+1/0) at 4.70 eV. That study's energy at a charge of 0 isn't plain r²SCAN's, whose self-interaction tends to spread a carrier. The trapped electron's energy is taken from its orbital, as calculated in the same structure without that carrier. Not all of that study's levels are settled.", "At a charge of +1, it has 5 O at 2.01 to 2.10 Å, where Y had 5 O at 2.17 to 2.28 Å.", "With self-interaction taken out, the study in r²SCAN traps an electron 1.08 eV from the conduction-band bottom, at a charge of 0. Methods can differ by half an eV or more on such a carrier, even on one structure.", "These further numbers aren't settled. A state at a charge of 0 isn't counted, since a carrier is bound less than in r²SCAN with its self-interaction taken out. If it is counted, then by HSE06's own states, at +1 and 0, (+1/0) lies 0.30 eV below the conduction-band bottom.", "No starting structure put a second electron into the first one's distortion, so a state with two may lie lower than any here, which would deepen its level or add one.", "HSE06 often makes so wide a gap too narrow, by a few tenths of an eV or, in the widest, by over 2 eV, so levels may lie further from one edge or both than is given, and one just inside the true gap may be missed."], "on_the_method": {"known_error": "Twenty donors' levels were 0.13 eV from measured ones on average, but the eight deeper than 0.1 eV were 0.3 off and the worst 1.2."}}, "run_times": {"this_property": ["Our DFT code, r²SCAN single point (16 atoms, 40 k-points): 7 s on 4 vCPUs (Intel Xeon 6975P-C).", "Our DFT code, HSE06 single point with band energies (16 atoms, 24 k-points, bands at 1 k-point): 62 s on 16 vCPUs (AMD EPYC).", "Our DFT code, r²SCAN single point with band energies (16 atoms, 96 k-points, bands at 4 k-points): 12 s on 4 vCPUs (AMD EPYC).", "Our DFT code, r²SCAN DFPT Γ-point phonons, permittivity and Born charges with their ground state (16 atoms, 40 k-points, further k-points of its own for the field's response): 46 s on 16 vCPUs (AMD EPYC).", "pydefect, finite-size charge corrections, 18 runs: 2 to 4 s each on 4 vCPUs (AMD EPYC), summing to 53 s.", "Its runs, timed or not, include those on the perfect crystal, and the semilocal search for the defect's structures."]}}